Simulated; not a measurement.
{"formula": "In4AsP3", "space_group": "Amm2", "property": "electric field gradients and quadrupole couplings", "method": {"name": "r²SCAN+rVV10", "program": "dft", "known_error": "In our tests on 74 crystals, 83 quadrupole couplings of various elements lay typically 10% from the measured ones, and within 25% four times in five, though small ones can be far off."}, "notes": ["The gradients are for atoms at rest. Vzz is the tensor's principal value of largest size. A coupling is the size of eQVzz/h, for the isotope's tabulated quadrupole moment Q (Stone, IAEA, INDC(NDS)-0833, 2021). A site's number counts its element's sites in the structure's order.", "Spin–orbit coupling is left out, which can move the gradients at and beside In. In our tests it moved some heavy elements' by next to nothing, and Bi's in Bi₂Se₃ by over half."], "caution": "Some of these results are doubtful; see the notes after them.", "structure": {"cell": {"a": 4.196, "b": 8.392, "c": 11.87}, "sites": [["In", "2a", 0, 0, 0], ["In", "2a", 0, 0, 0.4954], ["In", "4e", 0.5, 0.2456, 0.2437], ["As", "2b", 0.5, 0, 0.8704], ["P", "2b", 0.5, 0, 0.371], ["P", "4d", 0, 0.2493, 0.6208]], "relaxed_in": "r²SCAN+rVV10", "starting_structure": "a calculated one from the Materials Project"}, "values": {"sites": {"In1": {"Vzz_1e21_V_per_m2": -0.84, "asymmetry": 0.88, "isotope": "115In", "quadrupole_coupling_size_MHz": 15.7, "highest_NQR_line_MHz": 2.44}, "In2": {"Vzz_1e21_V_per_m2": 0.108, "asymmetry": 0.88, "isotope": "115In", "quadrupole_coupling_size_MHz": 2.01, "highest_NQR_line_MHz": 0.313}, "In3": {"Vzz_1e21_V_per_m2": 0.83, "asymmetry": 0.08, "isotope": "115In", "quadrupole_coupling_size_MHz": 15.5, "highest_NQR_line_MHz": 2.57}, "As": {"Vzz_1e21_V_per_m2": -1.06, "asymmetry": 0.35, "Vzz_axis": "along a", "isotope": "75As", "quadrupole_coupling_size_MHz": 7.95, "highest_NQR_line_MHz": 4.06}, "P1": {"Vzz_1e21_V_per_m2": -0.44, "asymmetry": 0.39}, "P2": {"Vzz_1e21_V_per_m2": -0.54, "asymmetry": 0.45}}}, "ground_state": {"method": "r²SCAN+rVV10", "program": "dft", "energy_above_hull_meV_per_atom": 4, "magnetic_order": "none"}, "notes_on_the_results": {"notes": ["By Löwdin's projections, As's p orbital along the axis of Vzz holds 1.27 electrons, and the two across it 1.26 each on average. These counts move charge from anions to cations, so they compare only between sites with like neighbours, and to about 0.03 electron. So small an imbalance says little about the gradient.", "Where the asymmetry is near 1, Vzz's sign and axis say little.", "The remaining notes are on the crystal's structure and ground state.", "At its size, the gap in r²SCAN+rVV10 is typically 20 to 40% too narrow, by our tests, and can be under half the real one."]}, "run_times": {"this_property": ["r²SCAN+rVV10 single point with electric field gradients (8 atoms, 225 k-points): 31 s on 4 vCPUs (Intel Xeon).", "r²SCAN+rVV10 single point (8 atoms, 225 k-points): 34 s on 4 vCPUs (Intel Xeon).", "Together these used 4.3 vCPU-minutes."]}}